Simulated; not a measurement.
{"material": "amorphous SiO₂/largely crystalline HfO₂ with an oxide layer of 75% Lu and 25% Be", "family": "dipole layers between amorphous silica and largely crystalline hafnia", "design": {"dopant": "Lu", "codopant": "Be", "share": 25}, "added_cations_1e14_per_cm2": {"Be": 1.81, "Lu": 5.44}, "method": "Learned potentials made this structure. NEP89 quenched the two films, and PET-MAD relaxed them, and then, with every mass set to 25 u, melted the middle of the stack at 5000 K, held it at 3200 K for 4.5 ps, cooled it to 1400 K in 9 ps and then to 100 K, and relaxed it. r²SCAN at 500 eV (PAW, Γ point, dipole correction) then relaxed it for up to 12 steps, towards 0.12 eV/Å. Atoms tagged 0 stayed where the potentials put them, and those tagged 2 moved as one body. The undoped stacks' and crystalline oxides' values were calculated beforehand in the DFT code, with the same PAW files. A threshold shift is the vacuum step of a blank, which is the same stack with a layer of HfO₂, less this stack's.", "check_against_measurements": "This method missed its check: for six elements, differences between mean shifts were 0.32 V off, where 0.25 was allowed and predicting no change gives 0.44. That supports a large change's direction, and not its size. The other quantities are unchecked. No measured shift was compared for Be. No measured shift was compared for Lu.", "limits": "There is no silicon channel, gate metal or fixed charge, and the layer was put at the interface by hand. The potentials have no explicit long-range electrostatics. PET-MAD's energies favour large dipoles more than r²SCAN's do, so it probably exaggerates differences between layers. The slab's free faces can set its gap. The melt's height is fixed by an assumed volume for each oxide, which the added thickness mostly repeats.", "note": "This is one small glass. Its step scatters from glass to glass by 0.6 to 1.2 V, depending on the layer, so only the mean of many is a prediction. A state's shares are as the DFT code divides it among the atoms, and another division would give other shares.", "zero_of_the_shifts": "The blank only adds HfO₂ to HfO₂, which should shift nothing, yet its vacuum step lies 0.26 ± 0.05 V from that of the stack with no layer, for an unknown cause. So the zero of these shifts is unsure by about that much, and those from the blank were mostly more negative than the measured ones. This layer's mean shift is negative from the blank and positive from the stack with no layer, so the calculation doesn't show which way it moves a threshold.", "threshold_shift_of_all_cells_V": {"mean": -0.246, "standard_error": 0.077, "cells": 128, "mean_from_the_stack_with_no_layer": 0.019}, "r2SCAN": {"vacuum_step_hafnia_less_silica_eV": -1.066, "slab_gap_eV": 4.476, "highest_filled_state_shares": {"O": 0.9, "Si": 0.01, "Hf": 0.02, "Be": 0.0, "Lu": 0.07}, "lowest_empty_state_shares": {"O": 0.4, "Si": 0.0, "Hf": 0.6, "Be": 0.0, "Lu": 0.0}, "threshold_shift_V": -0.454, "largest_force_left_eV_per_angstrom": 0.053, "dopants": {"Be": {"effective_coordination_number": 2.96, "oxygen_bond_angstrom": 1.564, "share_of_its_oxygens_on_Si": 0.67, "share_of_its_oxygens_on_Hf": 0.5}, "Lu": {"effective_coordination_number": 5.41, "oxygen_bond_angstrom": 2.219, "share_of_its_oxygens_on_Si": 0.37, "share_of_its_oxygens_on_Hf": 0.73}}, "Si_O_Si_bridges": 42, "oxygens_on_one_Si": 12, "O_O_bonds": 0}, "structure_from_the_learned_potentials": {"cell_angstrom": [10.5, 10.5, 29.0], "elements": "O Si O Si O O O Si O O Si Si O O Si Si O Si O Si O O O O O O Si O O Si Si O Si O O O O O O O O O Si O Si Si Si Si O O O O O O O O Si Si O O O O Si Si O O Si O O O O Si O O Hf O Hf O O O O O O O Hf Hf O Hf O O O O O O O O O O O Hf O Hf O O O Hf Hf O Hf O Hf O O O O Hf O O O O O Hf Hf Hf O Hf O Hf O O O O O Hf Hf O Hf Hf Hf O Hf O Hf O O O Be O Lu Be O O O O O Lu O O Lu O Lu Lu Lu", "tags": "1001101011100111000101100011100111001000000110010111100010001011001111101211211111111112221221112222222121112221222121212221111122212112222111221111111111111111111", "positions_angstrom": [[5.077, 6.712, 15.09], [8.084, 5.656, 6.807], [2.458, 1.23, 8.003], [1.257, 0.714, 12.363], [3.879, 6.111, 10.169], [4.621, 7.228, 5.712], [2.294, 3.06, 10.087], [8.967, 0.831, 7.391], [3.723, 6.925, 12.761], [6.08, 7.306, 10.062], [1.796, 3.322, 11.617], [7.81, 8.662, 7.008], [7.625, 8.585, 8.642], [8.48, 6.487, 10.873], [2.961, 6.199, 11.512], [6.425, 8.898, 9.678], [8.011, 5.58, 8.435], [2.859, 3.557, 5.974], [8.404, 7.239, 6.48], [5.36, 3.681, 14.791], [5.014, 1.647, 7.45], [1.809, 9.81, 13.011], [10.285, 1.15, 12.983], [6.356, 9.006, 6.376], [0.539, 3.223, 8.172], [4.599, 8.04, 8.175], [7.475, 3.366, 10.632], [8.869, 4.032, 9.999], [1.151, 5.06, 16.434], [5.016, 5.669, 6.126], [3.93, 6.607, 8.602], [6.721, 9.418, 11.199], [1.226, 7.407, 9.414], [2.431, 4.763, 11.997], [9.648, 1.973, 6.443], [4.716, 5.544, 7.704], [1.035, 0.612, 10.739], [10.43, 6.488, 9.159], [6.643, 5.344, 6.042], [5.637, 10.237, 8.965], [2.336, 6.854, 8.359], [2.965, 3.714, 7.585], [6.07, 1.26, 8.597], [8.149, 2.515, 11.852], [6.866, 6.327, 11.117], [10.417, 3.417, 6.653], [4.815, 8.59, 6.646], [8.702, 8.979, 14.895], [9.85, 0.458, 8.686], [9.713, 9.292, 11.028], [8.211, 8.9, 13.327], [10.224, 6.394, 13.697], [0.196, 3.442, 11.857], [3.967, 4.629, 5.379], [7.546, 1.38, 7.949], [0.984, 8.976, 9.251], [6.702, 8.739, 12.678], [3.644, 0.997, 6.861], [3.87, 9.921, 6.431], [9.304, 4.615, 6.422], [2.259, 2.019, 12.507], [1.226, 3.705, 5.67], [9.094, 5.624, 9.622], [9.559, 2.62, 12.728], [8.76, 9.914, 6.603], [3.258, 1.998, 5.614], [0.026, 10.115, 9.924], [6.509, 7.061, 12.559], [6.38, 2.39, 9.823], [9.222, 3.313, 14.116], [10.287, 8.796, 14.834], [2.073, 2.758, 8.538], [1.346, 2.6, 19.934], [3.078, 9.224, 21.799], [10.494, 6.608, 15.567], [8.293, 7.871, 19.866], [1.326, 8.11, 22.085], [1.353, 7.84, 19.949], [10.188, 10.295, 17.897], [10.174, 2.716, 17.937], [1.992, 7.371, 15.156], [8.819, 5.155, 16.194], [4.801, 2.554, 19.952], [6.484, 2.508, 17.921], [3.02, 1.159, 19.516], [3.133, 6.431, 19.53], [4.775, 0.031, 19.65], [10.076, 0.197, 23.188], [8.325, 4.295, 23.614], [4.824, 4.294, 23.621], [6.466, 5.129, 17.776], [8.328, 1.489, 23.562], [1.328, 9.549, 23.611], [4.809, 7.82, 19.866], [1.096, 5.312, 19.416], [2.908, 10.206, 18.001], [10.075, 9.224, 21.798], [8.325, 9.546, 23.613], [4.826, 6.737, 23.564], [3.077, 5.444, 23.19], [10.073, 1.447, 21.603], [3.078, 0.194, 23.19], [1.323, 6.738, 23.556], [8.321, 2.59, 19.925], [1.322, 1.49, 23.56], [10.032, 1.252, 19.447], [10.03, 6.594, 19.518], [3.066, 2.505, 17.977], [6.576, 0.195, 23.19], [3.078, 3.975, 21.799], [8.324, 2.859, 22.088], [3.089, 7.584, 17.858], [6.572, 3.976, 21.8], [3.078, 1.448, 21.608], [4.826, 9.545, 23.617], [1.42, 3.772, 18.124], [6.571, 6.698, 21.608], [1.251, 0.055, 19.847], [6.574, 9.226, 21.798], [8.266, 0.121, 19.529], [10.076, 6.697, 21.603], [8.325, 8.11, 22.087], [6.574, 5.444, 23.192], [1.257, 9.149, 18.361], [4.926, 5.28, 19.75], [6.812, 6.235, 16.115], [1.663, 7.16, 11.033], [4.676, 9.126, 18.086], [1.329, 4.296, 23.613], [3.077, 6.698, 21.606], [4.829, 1.488, 23.566], [4.405, 9.422, 16.023], [8.327, 6.736, 23.557], [4.836, 3.759, 18.265], [6.584, 6.481, 19.46], [10.077, 3.973, 21.798], [4.826, 8.108, 22.089], [1.328, 2.859, 22.086], [10.077, 5.444, 23.187], [4.682, 4.55, 13.616], [6.526, 1.161, 19.451], [10.279, 7.606, 17.751], [4.825, 2.857, 22.09], [6.574, 1.45, 21.606], [5.544, 2.104, 14.725], [3.174, 5.0, 18.096], [8.43, 4.23, 14.95], [6.585, 4.724, 11.069], [5.978, 0.245, 15.503], [4.785, 6.06, 13.637], [6.423, 7.645, 17.738], [8.039, 10.157, 15.724], [6.341, 10.325, 17.723], [6.855, 4.441, 14.984], [8.445, 5.386, 19.362], [8.274, 3.751, 18.038], [8.26, 7.599, 15.689], [4.55, 4.106, 16.169], [0.04, 8.23, 12.673], [5.612, 9.389, 13.655], [3.433, 8.686, 14.253], [3.158, 5.922, 16.165], [8.278, 9.21, 17.94]]}, "structure_after_r2SCAN": {"cell_angstrom": [10.5, 10.5, 29.0], "elements": "O Si O Si O O O Si O O Si Si O O Si Si O Si O Si O O O O O O Si O O Si Si O Si O O O O O O O O O Si O Si Si Si Si O O O O O O O O Si Si O O O O Si Si O O Si O O O O Si O O Hf O Hf O O O O O O O Hf Hf O Hf O O O O O O O O O O O Hf O Hf O O O Hf Hf O Hf O Hf O O O O Hf O O O O O Hf Hf Hf O Hf O Hf O O O O O Hf Hf O Hf Hf Hf O Hf O Hf O O O Be O Lu Be O O O O O Lu O O Lu O Lu Lu Lu", "tags": "1001101011100111000101100011100111001000000110010111100010001011001111101211211111111112221221112222222121112221222121212221111122212112222111221111111111111111111", "positions_angstrom": [[4.95, 6.901, 14.926], [8.084, 5.656, 6.807], [2.458, 1.23, 8.003], [1.199, 0.814, 12.322], [3.871, 6.073, 10.145], [4.621, 7.228, 5.712], [2.285, 3.115, 10.079], [8.967, 0.831, 7.391], [3.719, 7.09, 12.605], [6.05, 7.299, 10.035], [1.759, 3.396, 11.596], [7.81, 8.662, 7.008], [7.625, 8.585, 8.642], [8.452, 6.515, 10.856], [2.947, 6.24, 11.467], [6.397, 8.886, 9.638], [8.011, 5.58, 8.435], [2.859, 3.557, 5.974], [8.404, 7.239, 6.48], [5.262, 3.876, 14.556], [5.014, 1.647, 7.45], [1.754, 9.912, 12.943], [10.245, 1.248, 12.969], [6.356, 9.006, 6.376], [0.539, 3.223, 8.172], [4.599, 8.04, 8.175], [7.452, 3.384, 10.612], [8.857, 4.044, 9.992], [0.963, 5.223, 16.182], [5.016, 5.669, 6.126], [3.93, 6.607, 8.602], [6.691, 9.435, 11.133], [1.218, 7.412, 9.398], [2.372, 4.838, 11.996], [9.648, 1.973, 6.443], [4.716, 5.544, 7.704], [1.008, 0.681, 10.7], [10.43, 6.488, 9.159], [6.643, 5.344, 6.042], [5.637, 10.237, 8.965], [2.336, 6.854, 8.359], [2.965, 3.714, 7.585], [6.07, 1.26, 8.597], [8.116, 2.542, 11.838], [6.844, 6.34, 11.096], [10.417, 3.417, 6.653], [4.815, 8.59, 6.646], [8.598, 9.204, 14.783], [9.85, 0.458, 8.686], [9.713, 9.333, 11.02], [8.146, 9.011, 13.226], [9.883, 6.537, 13.621], [0.159, 3.518, 11.827], [3.967, 4.629, 5.379], [7.546, 1.38, 7.949], [0.984, 8.976, 9.251], [6.652, 8.798, 12.609], [3.644, 0.997, 6.861], [3.87, 9.921, 6.431], [9.304, 4.615, 6.422], [2.216, 2.099, 12.489], [1.226, 3.705, 5.67], [9.086, 5.636, 9.628], [9.515, 2.714, 12.71], [8.76, 9.914, 6.603], [3.258, 1.998, 5.614], [0.034, 10.131, 9.912], [6.44, 7.099, 12.538], [6.369, 2.402, 9.806], [9.146, 3.457, 14.065], [10.178, 8.972, 14.78], [2.073, 2.758, 8.538], [1.091, 2.815, 19.671], [2.808, 9.451, 21.532], [10.293, 6.772, 15.464], [8.045, 8.084, 19.612], [1.056, 8.337, 21.817], [1.1, 8.057, 19.692], [9.924, 10.493, 17.673], [9.918, 2.92, 17.68], [1.82, 7.48, 14.797], [8.666, 5.396, 16.048], [4.539, 2.77, 19.686], [6.224, 2.693, 17.647], [2.761, 1.37, 19.255], [2.875, 6.639, 19.26], [4.519, 0.246, 19.397], [9.806, 0.424, 22.92], [8.055, 4.521, 23.346], [4.554, 4.521, 23.354], [6.21, 5.326, 17.547], [8.057, 1.715, 23.295], [1.058, 9.775, 23.344], [4.533, 8.037, 19.61], [0.84, 5.519, 19.134], [2.653, 10.405, 17.76], [9.805, 9.451, 21.531], [8.055, 9.773, 23.346], [4.555, 6.964, 23.296], [2.807, 5.671, 22.922], [9.803, 1.674, 21.336], [2.808, 0.42, 22.923], [1.053, 6.965, 23.289], [8.051, 2.818, 19.664], [1.052, 1.717, 23.293], [9.774, 1.464, 19.19], [9.776, 6.786, 19.274], [2.809, 2.702, 17.708], [6.306, 0.422, 22.922], [2.808, 4.201, 21.531], [8.054, 3.086, 21.82], [2.854, 7.769, 17.566], [6.302, 4.202, 21.533], [2.808, 1.674, 21.34], [4.556, 9.772, 23.35], [1.173, 3.961, 17.858], [6.3, 6.925, 21.34], [0.992, 0.272, 19.596], [6.303, 9.453, 21.53], [8.011, 0.348, 19.312], [9.805, 6.923, 21.336], [8.054, 8.336, 21.82], [6.304, 5.67, 22.924], [1.0, 9.366, 18.112], [4.661, 5.492, 19.501], [6.654, 6.46, 15.941], [1.647, 7.182, 11.003], [4.429, 9.337, 17.841], [1.058, 4.523, 23.346], [2.807, 6.924, 21.339], [4.559, 1.715, 23.298], [4.209, 9.66, 15.806], [8.057, 6.962, 23.29], [4.586, 3.956, 18.002], [6.32, 6.676, 19.224], [9.807, 4.199, 21.531], [4.556, 8.334, 21.821], [1.057, 3.085, 21.819], [9.807, 5.671, 22.919], [4.73, 4.779, 13.343], [6.267, 1.373, 19.2], [10.08, 7.782, 17.514], [4.555, 3.084, 21.823], [6.304, 1.676, 21.338], [5.425, 2.296, 14.447], [2.934, 5.189, 17.844], [8.323, 4.44, 14.806], [6.571, 4.742, 11.043], [5.83, 0.453, 15.281], [4.852, 6.293, 13.43], [6.175, 7.844, 17.519], [7.91, 10.43, 15.518], [6.117, 10.517, 17.496], [6.751, 4.597, 14.878], [8.188, 5.6, 19.104], [8.009, 3.936, 17.788], [8.068, 7.882, 15.615], [4.343, 4.27, 15.88], [0.037, 8.292, 12.668], [5.544, 9.484, 13.533], [3.347, 8.819, 14.059], [2.976, 6.082, 15.898], [8.015, 9.407, 17.739]]}, "run_times": ["melt and quench of 2 cells with the learned potential PET-MAD, 64 runs (163 atoms): 2,660 to 5,688 s each on 4 vCPUs (AMD EPYC, Intel Xeon).", "r²SCAN relaxation, 128 runs (163 atoms): 134 to 571 s each on 16 vCPUs (AMD EPYC, Intel Xeon).", "HSE06 single point, 4 runs (163 atoms): 427 to 854 s each on 16 vCPUs (AMD EPYC, Intel Xeon)."]}